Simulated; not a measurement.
{"formula": "KAs4O6Br", "space_group": "P6/mmm", "property": "orbital make-up of the electronic states", "method": {"name": "r²SCAN+rVV10, with Löwdin's projections of the states", "program": "our DFT code", "known_error": "In our tests on 61 crystals, our DFT code and VASP agreed within 0.05 eV on a centre and 1 point on a share nine times in ten, but another choice of orbitals often changes a share by 10 to 60% of itself, and typically moves a centre by 0.1 eV, or by 0.3 for an early metal's d and 0.7 for a metal's p."}, "notes": ["Our DFT code projects the states on free atoms' orbitals, made orthogonal by Löwdin's method, and our own script averages over energy, so counts and shares are approximate.", "A shell's centre is the mean energy of the middle 80% of its filled states, over all its element's atoms, and its marks are the means around their 10% and 90% points. Its count includes its share of the bonds, so a formally empty shell has one too.", "What a shell has below the lowest energy that is counted, as in the 2s bands of N, O and F, is left out, so its count can be short.", "Energies are from the valence-band top, and states are counted down to −12 eV, or −17 for K 3p and As 4s. A shell may have gaps between its marks, so its centre is a mean and needn't be a level. Weight in a distant band can pull a mark far out, and the centre too.", "The shares of the highest filled and the lowest empty state are means over any states that are degenerate with them. Those within 0.3 eV can differ, since a flatter band nearby can outweigh that state.", "The rest of the states lies in shells that aren't named, such as most elements' outer s, or in no orbital, as between the atoms. Most metals' empty p shells aren't projected on, so their neighbours' counts and shares take in part of that weight.", "These states are calculated without spin–orbit coupling, which would split Br 4p.", "The remaining notes are on the crystal's structure and ground state.", "The gap in r²SCAN+rVV10 is typically 20 to 30% too narrow, by our tests."], "values": {"filled_shells": {"K 3p": {"electrons_per_atom": 6.0, "centre_eV": -12.05, "lower_mark_eV": -12.1, "upper_mark_eV": -12.0}, "As 4s": {"electrons_per_atom": 1.4, "centre_eV": -7.42, "lower_mark_eV": -11.5, "upper_mark_eV": -0.8}, "As 4p": {"electrons_per_atom": 1.7, "centre_eV": -4.46, "lower_mark_eV": -6.8, "upper_mark_eV": -1.1}, "O 2p": {"electrons_per_atom": 4.8, "centre_eV": -3.9, "lower_mark_eV": -7.8, "upper_mark_eV": -1.5}, "Br 4p": {"electrons_per_atom": 5.6, "centre_eV": -1.27, "lower_mark_eV": -2.5, "upper_mark_eV": -0.3}}, "shares_within_0.3_eV_of_the_valence_band_top_percent": {"Br 4p": 53, "O 2p": 22, "As 4s": 13, "As 4p": 10, "the rest": 2}, "shares_within_0.3_eV_of_the_conduction_band_bottom_percent": {"As 4p": 57, "O 2p": 23, "As 4s": 2, "Br 4p": 1, "the rest": 18}, "shares_of_the_highest_filled_state_percent": {"Br 4p": 56, "O 2p": 20, "As 4s": 14, "As 4p": 10, "the rest": 1}, "shares_of_the_lowest_empty_state_percent": {"As 4p": 59, "O 2p": 14, "As 4s": 6, "the rest": 22}}, "structure": {"cell": {"a": 5.252, "c": 8.805}, "sites": [["K", "1a", 0, 0, 0], ["As", "4h", "1/3", "2/3", 0.2908], ["O", "6i", 0.5, 0, 0.1799], ["Br", "1b", 0, 0, 0.5]], "relaxed_in": "r²SCAN+rVV10", "starting_structure": "a measured one from the Crystallography Open Database"}, "ground_state": {"method": "r²SCAN+rVV10", "program": "our DFT code", "energy_above_hull_meV_per_atom": 0, "magnetic_order": "none"}, "notes_on_the_results": {"notes": ["The highest energy at which K 3p holds most of the states is −11.90 eV, with no empty range between that and the next filled states."]}, "run_times": {"this_property": ["Our DFT code, r²SCAN+rVV10 single point with density of states (12 atoms, 108 k-points, 1,008-point k-mesh for the density of states): 9 s on 16 vCPUs (AMD EPYC)."]}}